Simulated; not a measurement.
{"formula": "LiYb2OsO6", "space_group": "P2_1/c", "property": "Bader charges", "method": {"name": "r²SCAN, with Bader's analysis of the density", "program": "our DFT code", "known_error": "In our tests on over 100 crystals, our DFT code's and VASP's mean charges of an element differed by 0.01 e in the median, and by about 0.3 e at most, in perchlorates, where our DFT code's match a calculation with all the electrons."}, "notes": ["A Bader charge is not an oxidation state: in a salt it's usually smaller, and in an alloy it also counts how the atoms share the space.", "Our own script averages the atoms' charges, and gives any maximum of the density on a bond between two like atoms of a non-metal or metalloid to those atoms.", "The values leave out spin–orbit coupling.", "The remaining notes are on the crystal's structure and ground state.", "r²SCAN binds trivalent Yb too weakly, by about 0.6 eV for each Yb atom beyond its usual error, and divalent YbCl₂ by 0.4, in our tests against measurement. It also puts Yb's filled 4f levels too high, which narrows the gap of a compound of divalent Yb or closes it.", "Beside the open 4f shell of trivalent Ce, Eu or Yb, the gap in r²SCAN usually opens at the 4f levels, and was 4 to 8 times too narrow in our tests on five oxides.", "The magnetic orders were compared without spin–orbit coupling, which is strong on Os, and can change which is lowest.", "r²SCAN can choose the wrong magnetic order, or give one to a crystal that really has none."], "caution": "The crystal's structure or ground state is in some doubt; see the notes after the results.", "values": {"mean_charges_e": {"Li": 0.9, "Yb": 2.11, "Os": 2.32, "O": -1.24}, "mean_basin_volumes_Å3": {"Li": 2.9, "Yb": 12.1, "Os": 10.2, "O": 12.3}}, "structure": {"cell": {"a": 5.238, "b": 5.626, "c": 9.104, "beta": 124.18}, "sites": [["Li", "2a", 0, 0, 0], ["Yb", "4e", 0.2252, 0.079, 0.7503], ["Os", "2d", 0.5, 0, 0.5], ["O", "4e", 0.1389, 0.183, 0.4425], ["O", "4e", 0.2594, 0.7058, 0.4336], ["O", "4e", 0.3809, 0.0455, 0.2574]], "relaxed_in": "r²SCAN", "starting_structure": "a guess, made by putting other elements into another crystal's structure, and relaxing or resizing it with learned potentials"}, "ground_state": {"method": "r²SCAN", "program": "our DFT code", "energy_above_hull_meV_per_atom": 0, "magnetic_order": "antiferromagnetic", "kind_of_order_is_decided_in_this_method": false}, "notes_on_the_results": {"notes": ["The remaining notes are on the crystal's structure and ground state.", "The magnetic order is undecided, since the lowest states are too close to rank with confidence."]}, "run_times": {"this_property": ["Our DFT code, r²SCAN single point with Bader charges (20 atoms, 180 k-points, spin-polarised): 25 min on 16 vCPUs (Intel Xeon)."]}}